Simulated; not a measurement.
{"formula": "BaZnBe2O4", "space_group": "P-62c", "property": "relaxed structure and formation energy", "method": {"name": "r²SCAN", "program": "dft", "known_error": "On oxides and halides in our tests, it missed measured formation enthalpies by 0.07 eV per atom and volumes by 1% on average. Its competing phases and elements may have used any of our builds. Put on one zero, their energies agreed within 0.13 meV per atom in nine of ten, but about one magnetic run in fifty ended in another state."}, "notes": ["A learned potential took the relaxation's first steps, and DFT finished it. No distortion of lower symmetry was looked for, except any that an order of spins or orbitals brings, so the crystal may be unstable against one.", "The hull is built from a list of measured and predicted phases of these elements, in the same method. Most of those were relaxed by a learned potential and then loosely by DFT, which in a few left the potential's cell as it was.", "A label such as O1 counts that element's sites, in the structure's order.", "The formation energy is relative to bcc Ba, hcp Zn, hcp Be and O₂ molecules.", "Our list of phases has no other structure of this formula, so none was compared.", "The gap in r²SCAN is typically 20 to 30% too narrow, by our tests."], "values": {"formation_energy_eV_per_atom": -2.579, "energy_above_hull_meV_per_atom": 41, "cohesive_energy_eV_per_atom": 5.39, "band_gap_eV": 3.27, "gap_is_direct": true, "least_direct_gap_eV": 3.27, "density_g_per_cm3": 4.9, "volume_Å3_per_atom": 12.06, "magnetic_order": "none", "dimensions_of_bonding": 3, "is_polar": false, "nearest_neighbours_Å": {"Be–O": 1.62, "Zn–O": 1.87, "Ba–O": 2.77}, "neighbours": {"Ba": "9 O (6 at 2.77 and 3 at 2.84 Å)", "Zn": "3 O at 1.87 Å [ZnO₃ trigonal plane]", "Be": "4 O (1 at 1.62 and 3 at 1.68 Å) [BeO₄ tetrahedron, angles 105 to 114°]", "O1": "2 Be at 1.62 Å (180° apart) and 3 Ba at 2.84 Å", "O2": "2 Be at 1.68 Å (139° apart), 1 Zn at 1.87 Å and 2 Ba at 2.77 Å"}, "shortest_distances_of_other_pairs_Å": {"Zn–Be": 2.92, "Ba–Be": 2.98, "Be–Be": 3.15, "Ba–Zn": 3.66}, "lowest_mixture_of_other_formulas": [{"formula": "BeO", "space_group": "P6_3mc", "share_of_atoms": 0.5, "formation_energy_eV_per_atom": -2.978, "structure_is_from": "the Materials Project"}, {"formula": "BaZnO2", "space_group": "P3_121", "share_of_atoms": 0.5, "formation_energy_eV_per_atom": -2.263, "structure_is_from": "the Materials Project"}], "energy_above_that_mixture_meV_per_atom": 41}, "structure": {"cell": {"a": 4.922, "c": 9.194}, "sites": [["Ba", "2c", "1/3", "2/3", 0.25], ["Zn", "2a", 0, 0, 0], ["Be", "4f", "1/3", "2/3", 0.574], ["O", "2d", "2/3", "1/3", 0.25], ["O", "6g", 0.3806, 0, 0]], "relaxed_in": "r²SCAN", "before_relaxation": {"source": "a calculated one, made by putting other elements into a structure from the Materials Project or the Crystallography Open Database and relaxing it with the learned potential PET-OMat", "space_group": "P-62c", "cell": {"a": 4.983, "c": 9.281}, "sites": [["Ba", "2c", "1/3", "2/3", 0.25], ["Zn", "2a", 0, 0, 0], ["Be", "4f", "1/3", "2/3", 0.5744], ["O", "2d", "2/3", "1/3", 0.25], ["O", "6g", 0.3817, 0, 0]]}}, "notes_on_the_results": {"notes": ["Through its 9 O, Ba shares faces with 2 Be, edges with 6 Be, and corners with 12 Ba and 6 Zn. Through its 3 O, Zn shares corners with 6 Ba and 6 Be. Through its 4 O, Be shares a face with 1 Ba, edges with 3 Ba, and corners with 3 Zn and 4 Be (Be–O–Be 139 to 180°).", "No moments survive from a start with parallel spins.", "The band gap is direct, at Γ."]}, "run_times": {"relaxation_and_ground_state": ["r²SCAN single point, 2 runs (16 atoms): 8 s (75 k-points, spin-polarised) and 8 s (256 k-points) on 4 vCPUs (AMD EPYC 9R45).", "r²SCAN relaxation (16 atoms, 75 k-points, 4 steps): 7 s on 4 vCPUs (Intel Xeon 6975P-C).", "r²SCAN single point with band energies, 2 runs (16 atoms, 75 k-points): 5 s (bands at 3 k-points) and 25 s (bands at 56 k-points) on 4 vCPUs.", "Together these used 3.5 vCPU-minutes."]}}